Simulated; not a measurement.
{"formula": "Cr2Rh9Pd", "space_group": "P4/mmm", "property": "relaxed structure and formation energy", "method": {"name": "r²SCAN", "program": "dft", "known_error": "On magnetic metals in our tests, it missed measured formation enthalpies by 0.08 eV per atom and volumes by 2% on average. Its competing phases and elements may have used any of our builds. Put on one zero, their energies agreed within 0.13 meV per atom in nine of ten, but about one magnetic run in fifty ended in another state."}, "notes": ["A learned potential took the relaxation's first steps, and DFT finished it. No distortion of lower symmetry was looked for, except any that an order of spins or orbitals brings, so the crystal may be unstable against one.", "The hull is built from a list of measured and predicted phases of these elements, in the same method. Most of those were relaxed by a learned potential and then loosely by DFT, which in a few left the potential's cell as it was.", "In our tests the cohesive energies of 22 transition metals missed by 0.4 eV per atom on average, and a compound carries its elements' errors in proportion.", "The states at the Fermi level are averaged over about 0.1 eV.", "A label such as Rh1 counts that element's sites, in the structure's order.", "Our list of phases has no other structure of this formula, so none was compared.", "r²SCAN puts the magnetic metals Cr, Fe and Co too low in energy beside many of their compounds, so one that has been made can seem unstable, most of all where that element is among its competing phases. In our tests, the formation energies of CoSb, Co₂P, Zr₂Co, HfCo₂, FeGe, FeSi and Cr₃Si lay about 0.1 to 0.2 eV per atom above measured ones, but those of Pt's alloys with Cr or Fe (CrPt₃, FePt, FePt₃ and Fe₃Pt) lay about as far below.", "r²SCAN can give a metal moments that are too large, or that the real one lacks, and can choose the wrong order."], "values": {"formation_energy_eV_per_atom": -0.087, "energy_above_hull_meV_per_atom": 17, "cohesive_energy_eV_per_atom": 5.09, "band_gap_eV": 0.0, "states_at_fermi_level_per_eV_per_atom": 0.91, "unenhanced_sommerfeld_coefficient_mJ_per_K2_per_mol_of_atoms": 2.14, "density_g_per_cm3": 11.48, "volume_Å3_per_atom": 13.71, "magnetic_order": "ferromagnetic", "kind_of_order_is_decided_in_this_method": true, "net_moment_μB_per_formula_unit": 2.23, "dimensions_of_bonding": 3, "is_polar": false, "nearest_neighbours_Å": {"Cr–Rh": 2.64, "Rh–Rh": 2.66, "Rh–Pd": 2.68}, "neighbours": {"Cr": "12 Rh (4 at 2.64, 4 at 2.68 and 4 at 2.69 Å) [cuboctahedron]", "Rh1": "4 Pd at 2.68 Å and 8 Rh at 2.73 Å [cuboctahedron]", "Rh2": "8 Rh (4 at 2.67 and 4 at 2.68 Å) and 4 Cr at 2.69 Å [cuboctahedron]", "Rh3": "8 Rh (4 at 2.66 and 4 at 2.67 Å) and 4 Cr at 2.68 Å [cuboctahedron]", "Rh4": "2 Cr at 2.64 Å, 8 Rh (2 at 2.66, 4 at 2.68 and 2 at 2.73 Å) and 2 Pd at 2.73 Å [cuboctahedron]", "Pd": "12 Rh (4 at 2.68 and 8 at 2.73 Å) [cuboctahedron]"}, "shortest_distances_of_other_pairs_Å": {"Cr–Cr": 3.79, "Pd–Pd": 3.79, "Cr–Pd": 3.8}, "lowest_mixture_of_other_formulas": [{"formula": "CrRh3", "space_group": "Pm-3m", "share_of_atoms": 0.625, "formation_energy_eV_per_atom": -0.155, "structure_is_from": "the Materials Project"}, {"formula": "Rh", "share_of_atoms": 0.281}, {"formula": "CrPd8", "space_group": "I4/mmm", "share_of_atoms": 0.094, "formation_energy_eV_per_atom": -0.078, "structure_is_from": "OQMD"}], "energy_above_that_mixture_meV_per_atom": 17}, "structure": {"cell": {"a": 3.795, "c": 11.421}, "sites": [["Cr", "2g", 0, 0, 0.3332], ["Rh", "1c", 0.5, 0.5, 0], ["Rh", "2e", 0, 0.5, 0.5], ["Rh", "2h", 0.5, 0.5, 0.3355], ["Rh", "4i", 0, 0.5, 0.1719], ["Pd", "1a", 0, 0, 0]], "relaxed_in": "r²SCAN", "before_relaxation": {"source": "a calculated one from the Alexandria database", "space_group": "P4/mmm", "cell": {"a": 3.82, "c": 11.477}, "sites": [["Cr", "2g", 0, 0, 0.3316], ["Rh", "1c", 0.5, 0.5, 0], ["Rh", "2e", 0, 0.5, 0.5], ["Rh", "2h", 0.5, 0.5, 0.3363], ["Rh", "4i", 0, 0.5, 0.1742], ["Pd", "1a", 0, 0, 0]]}}, "notes_on_the_results": {"notes": ["The formation energy is relative to antiferromagnetic bcc Cr, fcc Rh and fcc Pd (ferromagnetic in r²SCAN, unlike the real metal; the moments lower that metal by about 10 meV per Pd atom)."]}, "run_times": {"relaxation_and_ground_state": ["The learned potential PET-OMat, first guess at the structure, which DFT may not use (12 atoms): 8 s on 4 vCPUs (Intel Xeon).", "r²SCAN single point, 2 runs (12 atoms, spin-polarised): 23 s (50 k-points) and 63 s (288 k-points, light settings) on 4 vCPUs (AMD EPYC).", "r²SCAN relaxation (12 atoms, 256 k-points, spin-polarised, 5 steps): 16 s on 16 vCPUs (AMD EPYC).", "r²SCAN single point, 4 runs (12 atoms, light settings): from 20 s (288 k-points) to 46 s (288 k-points, spin-polarised) on 4 vCPUs, summing to 1.9 min.", "r²SCAN single point, 14 runs (spin-polarised): from 11 s (24 atoms, 144 k-points, light settings) to 56 s (48 atoms, 96 k-points, light settings) on 16 vCPUs (AMD EPYC), summing to 5.2 min.", "r²SCAN single point with band energies (12 atoms, 648 k-points, bands at 126 k-points, spin-polarised): 35 s on 16 vCPUs (AMD EPYC).", "Together these used 1.8 vCPU-hours."]}}